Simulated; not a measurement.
{"formula": "GaPO4", "space_group": "P3_121", "property": "point defect", "of": {"defect": "Si on Ga's site"}, "method": {"name": "r²SCAN supercell at one k-point, searched from several starting structures in PBEsol, corrected for its size, and set against HSE06's band edges", "program": "VASP 6.6.1, with our DFT code for the band edges and the permittivity, and pydefect 0.10.1 for the correction", "known_error": "Twenty donors' levels were 0.15 eV from measured ones on average, but the seven deeper than 0.1 eV were 0.4 off and the worst 1.4; formation energies were 0.5 eV off for Schottky and Frenkel pairs, nearly all in halides, and a like calculation of neutral oxygen vacancies was 0.8 eV off."}, "notes": ["Charges from +1 to −1 were calculated, in a supercell of 72 atoms whose images lie 9.8 Å apart. There, at one mean-value k-point, away from Γ, VASP relaxed twelve defect structures with PBEsol, and then, with r²SCAN, the best at each charge that the defect held. A relaxation stops, often at its first step in the second functional, once it is predicted to gain under 4 meV more in the first or 8 meV in the second, and that gain is counted. One that runs out of steps may have up to 50 meV left. The size correction (after Kumagai and Oba) uses a static permittivity of 5.5 to 5.6 by axis.", "Only the nearest neighbours are listed, so longer bonds may be left out.", "The remaining notes are on the crystal's structure and ground state.", "The gap in r²SCAN is typically 20 to 30% too narrow, by our tests."], "caution": "Some of these results are doubtful; see the notes after them.", "values": {"stable_charges": null, "transition_levels": null, "formation_energy_with_fermi_level_at_valence_band_top_eV": null, "formation_energy_with_fermi_level_in_mid_gap_eV": null}, "structure": {"cell": {"a": 4.904, "c": 11.082}, "sites": [["Ga", "3a", 0.4561, 0, "1/3"], ["P", "3b", 0.4559, 0, "5/6"], ["O", "6c", 0.0886, 0.6808, 0.2746], ["O", "6c", 0.1343, 0.7259, 0.7951]], "relaxed_in": "r²SCAN", "starting_structure": "a measured one from the Crystallography Open Database"}, "ground_state": {"method": "r²SCAN", "program": "our DFT code", "energy_above_hull_meV_per_atom": 0, "magnetic_order": "none"}, "notes_on_the_results": {"notes": ["The band edges are HSE06's, by our DFT code, 6.7 eV apart. Aligned by the mean electrostatic potential, HSE06's valence-band top lies 0.86 eV below r²SCAN's, and its conduction-band bottom 0.43 eV above r²SCAN's, whose gap is 5.39 eV with the supercell's settings. Unless it is said below, a deep level stays put while those edges move, so its depth changes by that edge's shift.", "The defect's levels aren't settled, since at a charge of −1 the whole cell rearranged. Started from the same rearrangement, the perfect supercell gains nothing that matters in PBEsol, so the rearrangement is the defect's own, and reaches too far for this cell.", "The study goes on without counting those runs of the defect, so none of the numbers below is settled. That leaves no calculated state at a charge of −1, though one there may be stable. It may lie far lower, so any formation energy below may be far too high, and any charge beyond those that were calculated is a guess. As the Fermi level rises through the gap, the defect's charge goes from +1 to 0. (+1/0) lies 5.52 eV above the valence-band top and 1.17 eV below the conduction-band bottom: its electron traps itself on a single Ga (one with 4 O neighbours). That comes from the closed shell's own orbital, counted from the band edge, which avoids the self-interaction that spreads such a carrier. This level moves with that edge, so HSE06's shift is no part of its depth.", "At a charge of +1, it has 4 O at 1.62 Å, where Ga had 4 O at 1.82 Å. At a charge of 0 the defect has the trapped electron. 54% of its orbital is on one Ga, with 27% in all on two O nearby. The Ga's 4 bonds to O, of 1.83 Å, lengthen by between 0.12 and 0.22 Å. The Ga moves 0.50 Å relative to those neighbours.", "Formation energy, not settled: −0.43 eV with the Fermi level in mid-gap (−3.77 eV at the valence-band top and 1.75 eV at the conduction-band bottom), under the conditions of growth that favour the defect most, with chemical potentials, counted from the elements at 0 K, of −2.65 eV for Si and −1.00 eV for Ga, in equilibrium with solid GaP from the Materials Project, solid SiO₂ from the Materials Project and solid Si₅O(PO₄)₆ from the Materials Project. Where the energy is below zero, the defect would form until it had moved the Fermi level.", "At a charge of 0 the defect can capture a hole from the valence-band top, which frees 5.52 eV. Its luminescence isn't settled, since its levels aren't, so these numbers are only for information. The atoms then move, by 5.8 amu^½ Å in mass-weighted distance, and give 2.38 eV to phonons, so the emission peaks at 3.13 eV. Of that relaxation, 0.32 eV is the correction for the cell's size, mostly for the ions' polarisation beyond it. The motion and its forces are only those within the cell. By the forces that set off that motion, the phonons' mean energy is 57 meV, and so the Huang–Rhys factor is 42. That makes the band 0.87 eV wide at half its height in the cold, and 0.97 eV at 300 K. The two states' parabolas cross 1.0 eV up, which is the classical barrier to capture without light. Any error in HSE06's gap passes into these energies.", "These further numbers aren't settled. A state at a charge of −1 isn't counted, since the whole cell rearranged. If it is counted, then by r²SCAN's own states, at +1, 0 and −1, without the trapped one, (+1/−1) lies 0.68 eV below the conduction-band bottom."]}, "run_times": {"this_property": ["Our DFT code, r²SCAN single point (18 atoms, 50 k-points): 16 s on 4 vCPUs (Intel Xeon).", "Our DFT code, HSE06 single point with band energies (18 atoms, 36 k-points, bands at 1 k-point): 44 s on 16 vCPUs (AMD EPYC).", "Our DFT code, r²SCAN single point with band energies (18 atoms, 108 k-points, bands at 4 k-points): 16 s on 4 vCPUs (AMD EPYC).", "Our DFT code, r²SCAN DFPT Γ-point phonons, permittivity and Born charges with their ground state (18 atoms, 50 k-points, further k-points of its own for the field's response): 2.3 min on 4 vCPUs (Intel Xeon Platinum 8259CL).", "pydefect, finite-size charge corrections, 19 runs: 2 to 4 s each on 4 vCPUs, summing to 49 s.", "Its runs, timed or not, include those on the perfect crystal, and any on an element, but not those behind its hull of competing phases."]}}